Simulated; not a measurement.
{"formula": "NaSrInBr6", "space_group": "P-31c", "property": "orbital make-up of the electronic states", "method": {"name": "r²SCAN+rVV10, with Löwdin's projections of the states", "program": "our DFT code", "known_error": "In our tests on 61 crystals, our DFT code and VASP agreed within 0.05 eV on a centre and 1 point on a share nine times in ten, but another choice of orbitals often changes a share by 10 to 60% of itself, and typically moves a centre by 0.1 eV, or by 0.3 for an early metal's d and 0.7 for a metal's p."}, "notes": ["Our DFT code projects the states on free atoms' orbitals, made orthogonal by Löwdin's method, and our own script averages over energy, so counts and shares are approximate.", "A shell's centre is the mean energy of the middle 80% of its filled states, over all its element's atoms, and its marks are the means around their 10% and 90% points. Its count includes its share of the bonds, so a formally empty shell has one too.", "Energies are from the valence-band top, and states are counted down to −17 eV. A shell may have gaps between its marks, so its centre is a mean and needn't be a level. Weight in a distant band can pull a mark far out, and the centre too.", "The shares of the highest filled and the lowest empty state are means over any states that are degenerate with them. Those within 0.3 eV can differ, since a flatter band nearby can outweigh that state.", "The rest of the states lies in shells that aren't named, such as most elements' outer s, or in no orbital, as between the atoms. Most metals' empty p shells aren't projected on, so their neighbours' counts and shares take in part of that weight.", "The empty d shell of Sr is projected on for the shares, and not for the counts.", "The d shell of Sr is wide enough to take in part of the neighbours' states, so its weight in the filled states can be too high.", "These states are calculated without spin–orbit coupling, which would split Br 4p and In 5p.", "The remaining notes are on the crystal's structure and ground state.", "The gap of a halide in r²SCAN+rVV10 is typically 25 to 35% too narrow, by our tests."], "values": {"filled_shells": {"In 5s": {"electrons_per_atom": 0.9, "centre_eV": -5.54, "lower_mark_eV": -13.5, "upper_mark_eV": -4.7}, "In 5p": {"electrons_per_atom": 1.5, "centre_eV": null, "lower_mark_eV": null, "upper_mark_eV": -2.2}, "Br 4p": {"electrons_per_atom": 5.5, "centre_eV": -1.23, "lower_mark_eV": -2.8, "upper_mark_eV": -0.3}}, "shares_within_0.3_eV_of_the_valence_band_top_percent": {"Br 4p": 98, "Sr 4d": 1, "the rest": 1}, "shares_within_0.3_eV_of_the_conduction_band_bottom_percent": {"In 5s": 45, "Br 4p": 34, "Sr 4d": 3, "the rest": 18}, "shares_of_the_highest_filled_state_percent": {"Br 4p": 100}, "shares_of_the_lowest_empty_state_percent": {"In 5s": 41, "Br 4p": 27, "Sr 4d": 2, "the rest": 30}}, "structure": {"cell": {"a": 7.293, "c": 12.569}, "sites": [["Na", "2b", 0, 0, 0], ["Sr", "2c", "1/3", "2/3", 0.25], ["In", "2d", "2/3", "1/3", 0.25], ["Br", "12i", 0.036, 0.3644, 0.6246]], "relaxed_in": "r²SCAN+rVV10", "starting_structure": "a calculated one from the Alexandria database"}, "ground_state": {"method": "r²SCAN+rVV10", "program": "our DFT code", "energy_above_hull_meV_per_atom": 40, "magnetic_order": "none"}, "notes_on_the_results": {"notes": ["Part of In 5p lies far down, among the s bands, which pull its lower mark down to −13.6 eV, and can pull its centre too, which comes out at −6.18 eV, so neither is given as a value."]}, "run_times": {"this_property": ["Our DFT code, r²SCAN+rVV10 single point with density of states, 2 runs (18 atoms, 48 k-points, 405-point k-mesh for the density of states): 44 to 62 s each on 16 vCPUs (Intel Xeon).", "Of these, the runs added for the analysis of the shells (methods run: r²SCAN+rVV10) used 17 vCPU-minutes.", "Of these, the runs added for the analysis of the band edges (methods run: r²SCAN+rVV10) used 12 vCPU-minutes.", "A calculation may also rest on runs that weren't added for it."]}}